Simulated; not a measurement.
{"formula": "AgPd2F6", "space_group": "C2/m", "property": "magnetic ground state among collinear orders", "method": {"name": "r²SCAN", "program": "dft", "known_error": "On insulators without a U in our tests, it told rightly whether a magnet has a net moment or is an antiferromagnet in 124 of 135, missed measured ordered moments by 0.4 μB on average, and gave an order to 9 of 22 that really have none. Its competing phases and elements may have used any of our builds. Put on one zero, their energies agreed within 0.13 meV per atom in nine of ten, but about one magnetic run in fifty ended in another state."}, "notes": ["The moments are spins alone, and a site's is that within a sphere whose radius is about 0.4 of its atom's shortest bond.", "A label such as F2 counts that element's sites, in the structure's order."], "caution": "Some of these results are doubtful; see the notes after them.", "structure": {"cell": {"a": 6.607, "b": 10.882, "c": 4.787, "beta": 118.41}, "sites": [["Ag", "2a", 0, 0, 0], ["Pd", "4f", 0.25, 0.25, 0.5], ["F", "4h", 0, 0.1476, 0.5], ["F", "8j", 0.2367, 0.3644, 0.8054]], "relaxed_in": "r²SCAN", "starting_structure": "a calculated one from the Alexandria database"}, "values": {"magnetic_order": "ferromagnetic", "kind_of_order_is_decided_in_this_method": false, "net_moment_μB_per_formula_unit": 1.0, "magnetisation_T": 0.077, "site_moments_μB": {"Ag": 0.47, "Pd": 0.07, "F2": 0.09}, "list_of_orders": [{"order": "parallel spins", "energy_meV_per_magnetic_atom": 0}, {"order": "spins opposed in all of the Ag–Ag pairs at 4.79 Å, all at 6.04 Å and all at 6.37 Å", "energy_meV_per_magnetic_atom": 0.0}, {"order": "spins opposed in none of the Ag–Ag pairs at 4.79 Å, all at 6.04 Å and half at 6.37 Å", "energy_meV_per_magnetic_atom": 0.2}, {"order": "spins opposed in all of the Ag–Ag pairs at 4.79 Å, all at 6.04 Å and none at 6.37 Å", "energy_meV_per_magnetic_atom": 0.2}]}, "ground_state": {"method": "r²SCAN", "program": "dft", "energy_above_hull_meV_per_atom": 104}, "notes_on_the_results": {"notes": ["By their coarse meshes of k-points, the list's energies can be several meV off.", "Another structure of this formula, one from Alexandria in space group P4_2/mnm, lies 62 meV per atom below the crystal.", "The magnetic order is undecided, since the lowest states are too close to rank with confidence. One of them has opposed spins and no net moment, and the values are for another.", "This is the lowest state found from 11 collinear starts. The list's distances and energies, per Ag, are from rougher runs with fewer k-points, on the structure relaxed from parallel spins. With the full k-points, and relaxed only where that promised a gain, the best other state lies 0.1 meV per Ag higher. The gap depends on the order: in r²SCAN and on the same k-points, another state, with opposed spins and no net moment, has a gap that is 0.13 eV wider. The list leaves out further states, from +1.7 up.", "Without a U, the gap in r²SCAN of a compound with moments on an open d shell can be several times too narrow."]}}